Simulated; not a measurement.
{"formula": "Sr2YAgS4", "space_group": "P2/m", "property": "band gap under pressure", "method": {"name": "r²SCAN, from cells of slightly less and more volume with the shape and atoms relaxed, at 0 K", "program": "dft", "known_error": "In our tests of r²SCAN on nine mostly stiff crystals without moments, the gap's dE/d ln V was on average 1.0 eV from the measured one and its dE/dP 7 meV per GPa, though a soft crystal's error per GPa can be many times that."}, "notes": ["The remaining notes are on the crystal's structure and ground state.", "r²SCAN puts Cu's and Ag's filled d levels too high, so such a compound's gap is typically 0.6 to 1.1 eV too narrow, and can close."], "structure": {"cell": {"a": 7.058, "b": 4.121, "c": 7.118, "beta": 109.71}, "sites": [["Ag", "1a", 0, 0, 0], ["Sr", "1e", 0.5, 0.5, 0], ["Sr", "1g", 0.5, 0, 0.5], ["Y", "1f", 0, 0.5, 0.5], ["S", "2m", 0.2318, 0, 0.7334], ["S", "2n", 0.2303, 0.5, 0.2542]], "relaxed_in": "r²SCAN", "starting_structure": "a calculated one from the Alexandria database"}, "values": {"gap_slope_with_pressure_meV_per_GPa": -58.4, "gap_slope_with_log_volume_eV": 3.59, "least_direct_gap_slope_with_log_volume_eV": 2.57, "hydrostatic_bulk_modulus_GPa": 61.5}, "ground_state": {"method": "r²SCAN", "program": "dft", "energy_above_hull_meV_per_atom": 80, "band_gap_eV": 1.25, "magnetic_order": "none"}, "notes_on_the_results": {"notes": ["With 2% less and more volume (steps of 0.02 in ln V), and the shape and atoms relaxed, the pressure changes by +1.29 and −1.18 GPa, which is a bulk modulus of 61.5 GPa. Each 1% of volume changes a by 0.31%, b by 0.32% and c by 0.36%, and the angles too.", "The r²SCAN gap changes by −73 meV when squeezed and by +70 meV when stretched, so dE/d ln V is 3.59 eV and dE/dP is −58.4 meV per GPa.", "The least direct gap changes by −53 meV when squeezed and by +50 meV when stretched, so its dE/d ln V is 2.57 eV and its dE/dP is −41.8 meV per GPa."]}, "run_times": {"this_property": ["r²SCAN relaxation in a fixed cell, 7 runs (8 atoms, 224 k-points): from 7 s (1 step) to 22 s (3 steps) on 16 vCPUs, summing to 89 s.", "r²SCAN single point with band energies, 3 runs (8 atoms, 54 k-points, bands at 56 k-points): 12 s each on 4 vCPUs (AMD EPYC), summing to 36 s.", "Together these used 26 vCPU-minutes."]}}